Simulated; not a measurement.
{"formula": "La4Ge3", "space_group": "I-43d", "property": "orbital make-up of the electronic states", "method": {"name": "r²SCAN, with Löwdin's projections of the states", "program": "our DFT code", "known_error": "In our tests on 61 crystals, our DFT code and VASP agreed within 0.05 eV on a centre and 1 point on a share nine times in ten, but another choice of orbitals often changes a share by 10 to 60% of itself, and typically moves a centre by 0.1 eV, or by 0.3 for an early metal's d and 0.7 for a metal's p."}, "notes": ["Our DFT code projects the states on free atoms' orbitals, made orthogonal by Löwdin's method, and our own script averages over energy, so counts and shares are approximate.", "A shell's centre is the mean energy of the middle 80% of its filled states, over all its element's atoms, and its marks are the means around their 10% and 90% points. Its count includes its share of the bonds, so a formally empty shell has one too.", "Energies are from the Fermi level, and states are counted down to −12 eV, or −17 for La 5d, Ge 4s and Ge 4p. A shell may have gaps between its marks, so its centre is a mean and needn't be a level. Weight in a distant band can pull a mark far out, and the centre too.", "Densities of states are of both spins, and are converged to about 5%, except beside narrow peaks and in dips. Those at the Fermi level are averaged over about 0.1 eV, so beside a steep edge they take in its tail.", "The rest of the states lies in shells that aren't named, such as most elements' outer s, or in no orbital, as between the atoms. Most metals' empty p shells aren't projected on, so their neighbours' counts and shares take in part of that weight.", "The d shell of La is wide enough to take in part of the neighbours' states, so its weight in the filled states and at the Fermi level can be too high.", "The f shell of La is empty in the free atom, so its count is mixed in from other states, and its weight in the filled states and at the Fermi level depends much on the projection."], "caution": "The crystal's structure or ground state is in some doubt; see the notes after the results.", "structure": {"cell": {"a": 9.397}, "sites": [["La", "16c", 0.0656, 0.0656, 0.0656], ["Ge", "12a", 0.375, 0, 0.25]], "relaxed_in": "r²SCAN", "starting_structure": "a calculated one from the Open Quantum Materials Database"}, "values": {"filled_shells": {"La 5d": {"electrons_per_atom": 2.0, "centre_eV": -1.88, "lower_mark_eV": -6.4, "upper_mark_eV": -0.7}, "La 4f": {"electrons_per_atom": 0.1, "centre_eV": -1.15, "lower_mark_eV": -3.8, "upper_mark_eV": -0.5}, "Ge 4s": {"electrons_per_atom": 1.4, "centre_eV": -7.63, "lower_mark_eV": -7.9, "upper_mark_eV": -7.1}, "Ge 4p": {"electrons_per_atom": 3.0, "centre_eV": -1.45, "lower_mark_eV": -2.5, "upper_mark_eV": -0.6}}, "states_at_the_fermi_level_per_eV_per_atom": 0.026, "mean_states_per_eV_per_atom_in_ranges_from_the_fermi_level": {"−1.5 to 0 eV": 0.9, "−0.3 to 0 eV": 0.027, "0 to 0.3 eV": 0.44, "0 to 1.5 eV": 0.86}, "shares_at_the_fermi_level_percent": {"La 5d": 73, "Ge 4p": 16, "La 4f": 7, "Ge 4s": 1, "the rest": 3}, "states_at_the_fermi_level_per_eV_per_atom_of_its_element": {"La 5d": 0.033, "La 4f": 0.003, "Ge 4s": 0.001, "Ge 4p": 0.009}}, "ground_state": {"method": "r²SCAN", "program": "our DFT code", "energy_above_hull_meV_per_atom": 0, "magnetic_order": "none"}, "notes_on_the_results": {"notes": ["Within 1.5 eV of the Fermi level the density of states, per eV and atom and averaged over about 0.1 eV, is highest (1.99) at the lower end of that range. Within 1.5 eV of the Fermi level it is lowest (0.017) at −0.10 eV.", "The remaining notes are on the crystal's structure and ground state.", "The ground state's bands, in r²SCAN, touch or overlap only slightly, and that functional can close a real gap."]}, "run_times": {"this_property": ["Our DFT code, r²SCAN single point with density of states (14 atoms, 6×6×6 k-mesh, 10×10×10 k-mesh for the density of states): 51 s on 16 vCPUs (AMD EPYC)."]}}